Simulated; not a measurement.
{"material": "amorphous La₂Si₂O₇", "defect": "interstitial Li", "method": "These results are calculated by density functional theory, in the hybrid HSE06 unless a key names another functional. The film is modelled by 6 periodic cells, with no surface, which were chosen from 8 for a low energy, a wide gap and few dangling bonds. First the learned potential PET-MAD-S 1.6 quenched them from the melt at about 70 K/ps, with springs to keep hot anions from pairing. r²SCAN then aged each by keeping whichever of over 100 local disturbances lowered it, and r²SCAN+rVV10 relaxed it to zero stress. Plain r²SCAN then relaxed its atoms once more. Each site is a random hollow of a cell. The film only relaxes about the defect, and isn't melted or annealed with it, so an impurity that was there during growth may be bonded otherwise. The search can move the defect by a bond or more, and to another place at each charge. Our plane-wave PAW DFT code relaxed each charge at fixed volume and spin, first in r²SCAN (500 eV) from distorted starts and from the neighbouring charges' structures, and then in HSE06 (450 eV) from the best of those, at Γ. Spin–orbit coupling and zero-point motion are left out. Charged cells have Kumagai and Oba's correction, and vertical levels that of Gake et al., both in our own code, with the film's dielectric constants from perturbation theory in r²SCAN, at Γ in one to three of its cells.", "known_error": "In our tests, mostly on vacancies, H and main-group guests in oxides and nitrides, a site's thermodynamic level in HSE06 moved by 0.05 eV in VASP at the same structures (root mean square), by 0.2 in a cell four times as large, and by 0.2 with 60% more starts, which moved a mean of six sites by 0.1. Most hardly moved, and a few by 1 eV or more. Those starts moved HSE06's vertical levels by 0.4 eV, and formation energies in both HSE06 and r²SCAN by 0.2, apart from two sites in Si₃N₄. Where we compared them, HSE06's gaps of such cells lay from about 1.5 eV under measured ones (SiO₂ and AlN) to about 1 over (Nb₂O₅), so whether a level near an edge is in a real film's gap isn't settled.", "check_against_measurements": "In HSE06, eleven vertical levels in amorphous oxides were 0.9 eV from measured absorption, photoemission and detrapping energies (root mean square), which misses our bar of 0.6, though an absorption also has the attraction that these leave out. The error in a change was 1.2 eV, against 2.1 for predicting none. HSE06's thermodynamic levels in two silicate glasses failed against redox potentials in melts: under 80% of pairs were in order, and changes were worse than predicting none. A melt compensates each charge and these cells don't, and the errors follow the defect's charge, by about 1 eV for each unit.", "definitions": "A level is the Fermi level at which two relaxed charges are equal in energy, whatever barrier lies between them. A vertical level keeps the atoms of its first charge, and has no attraction between electron and hole. Each method's edges are its own highest filled and lowest empty levels of the same cell with nothing added. They can be tail states, and they and the film's own traps can lie on the miscoordinated atoms that a fast quench leaves. U is the level at which a charge gains an electron less that at which it loses one. It is given only at sites where every carrier is on or beside the defect, and the spin on the Li changes in both steps with no bond between anions made or broken, so its mean needn't be the difference of the mean levels. A carrier counts as spread if under about half of it lies in a sphere of 15 atoms' volume. So small a cell can't hold a shallow, hydrogen-like state. A state with no unpaired electron is spin-restricted. Each method has its own state of each charge, which is the lowest that it found, except that one with a spread carrier has to be 0.7 eV lower to count, and one with a carrier trapped elsewhere 0.5 eV. Charges that weren't tried can be lower, as the film itself can trap further carriers. A bond is any contact within 0.45 Å of the covalent radii's sum that no third atom bridges at over 80°. Formation energies have the Fermi level at the method's own valence edge, and exchange atoms with bcc Li. They leave out what the glass itself gained, where undoing the defect shows a gain. If the Li held all the change, its formal valence would be the charge. An atom's spin or share is that in its Voronoi cell.", "charges_tried": ["+1", "0"], "site": "2 of 6", "place_angstrom": [2.79, 6.53, 1.57], "the_host_cells_atoms_by_number_of_bonds_in_r2scan": {"La": {"6": 3, "7": 6, "8": 11}, "O": {"2": 3, "3": 46, "4": 21}, "Si": {"4": 20}}, "structure_before_relaxing_made_from_the_r2scan_host": {"lattice_angstrom": [[11.827, -0.189, -0.436], [-0.199, 11.083, 0.387], [-0.418, 0.364, 11.994]], "positions_angstrom": {"La1": [1.03, 6.84, 3.81], "La2": [10.43, 5.67, 6.01], "La3": [8.43, 5.66, 9.57], "La4": [3.99, 1.27, 1.88], "La5": [2.91, 9.39, 6.31], "La6": [5.82, 4.3, 0.14], "La7": [7.05, 10.59, 5.03], "La8": [8.84, 6.11, 2.24], "La9": [1.8, 6.75, 9.69], "La10": [2.69, 10.22, 9.88], "La11": [7.77, 9.98, 1.3], "La12": [11.55, 1.12, 1.29], "La13": [2.99, 3.25, 8.86], "La14": [9.23, 2.0, 6.92], "La15": [5.1, 6.84, 8.0], "La16": [2.03, 3.06, 4.61], "La17": [10.99, 10.38, 5.57], "La18": [5.8, 3.87, 4.61], "La19": [10.89, 8.59, 11.68], "La20": [8.29, 9.49, 8.28], "O21": [2.77, 7.09, 5.68], "O22": [8.95, 10.99, 6.29], "O23": [1.11, 5.15, 5.8], "O24": [4.07, 0.0, 7.26], "O25": [2.17, 2.31, 6.85], "O26": [2.13, 4.99, 2.81], "O27": [11.23, 2.18, 9.66], "O28": [1.05, 8.43, 1.99], "O29": [6.11, 4.75, 8.75], "O30": [0.45, 8.97, 9.79], "O31": [10.27, 4.05, 8.0], "O32": [6.45, 2.63, 1.75], "O33": [5.21, 0.39, 9.42], "O34": [1.73, 1.18, 9.04], "O35": [5.89, 10.26, 2.7], "O36": [4.79, 6.58, 1.01], "O37": [1.58, 9.41, 4.34], "O38": [9.56, 0.3, 8.83], "O39": [3.09, 4.09, 12.76], "O40": [-0.1, 6.92, 8.24], "O41": [9.83, 8.36, 1.66], "O42": [7.16, 8.4, 6.33], "O43": [2.78, 8.4, 11.36], "O44": [4.95, 7.71, 3.37], "O45": [5.21, 2.36, 7.78], "O46": [7.23, 3.42, 6.64], "O47": [10.95, 10.37, 3.06], "O48": [11.35, 2.41, 3.29], "O49": [6.78, 0.2, 7.2], "O50": [1.0, 4.36, 9.55], "O51": [6.89, 7.72, 9.32], "O52": [4.47, 0.16, -0.29], "O53": [9.88, 7.75, 9.54], "O54": [4.22, 6.35, 10.51], "O55": [8.41, 6.4, 4.69], "O56": [9.17, 1.73, 11.07], "O57": [7.08, 7.73, 1.85], "O58": [10.85, 7.92, 4.13], "O59": [8.65, 9.45, 3.68], "O60": [6.31, 5.38, 2.65], "O61": [6.08, 6.04, 5.99], "O62": [8.91, 3.49, 2.67], "O63": [4.16, 2.32, 3.9], "O64": [11.52, 1.29, 6.61], "O65": [6.67, 1.3, 11.32], "O66": [3.29, 8.36, 8.47], "O67": [7.57, 3.89, 11.29], "O68": [4.69, 9.82, 4.89], "O69": [1.9, 2.44, 2.27], "O70": [10.53, 5.81, 0.51], "O71": [3.0, 5.49, 7.84], "O72": [7.98, 9.22, 11.2], "O73": [10.54, 4.64, 10.42], "O74": [7.57, 2.56, 9.08], "O75": [4.69, 2.82, 10.55], "O76": [8.45, 6.34, 7.27], "O77": [5.42, 8.64, 11.3], "O78": [10.81, 5.09, 3.42], "O79": [3.41, 9.66, 2.52], "O80": [0.43, 6.75, 11.61], "O81": [10.78, 11.03, 11.55], "O82": [7.37, 1.86, 4.06], "O83": [1.22, 10.73, 7.26], "O84": [10.42, 8.93, 7.3], "O85": [7.2, 6.57, 11.58], "O86": [9.87, 3.5, 5.2], "O87": [1.48, 11.13, 2.13], "O88": [0.69, 4.02, 0.8], "O89": [3.65, 4.54, 5.53], "O90": [8.69, 1.0, 1.83], "Si91": [10.1, 8.98, 3.14], "Si92": [1.76, 9.68, 2.75], "Si93": [4.15, 7.63, 11.54], "Si94": [7.51, 6.82, 5.98], "Si95": [6.5, 3.36, 8.05], "Si96": [2.63, 5.58, 6.24], "Si97": [6.91, 8.04, 10.94], "Si98": [-0.56, 5.61, 12.13], "Si99": [1.21, 1.16, 7.49], "Si100": [10.27, 0.93, 10.11], "Si101": [11.28, 3.74, 9.22], "Si102": [10.29, 3.56, 3.65], "Si103": [7.83, 2.18, 2.52], "Si104": [4.75, 9.32, 3.36], "Si105": [7.74, 2.42, 10.74], "Si106": [2.14, 3.92, 1.61], "Si107": [5.8, 6.87, 2.28], "Si108": [11.1, 8.06, 8.48], "Si109": [5.38, 0.68, 7.8], "Si110": [5.1, 1.28, 10.8], "Li111": [2.79, 6.53, 1.57]}}, "gap_in_hse06_ev": 5.89, "gap_in_r2scan_ev": 4.62, "levels": [{"charges": "+1/0", "above_valence_edge_in_hse06_ev": 5.06, "below_conduction_edge_in_hse06_ev": 0.83, "above_valence_edge_in_r2scan_ev": 4.09, "notes_on_hse06": ["Here a carrier lies mainly on the film's atoms beyond the defect's first neighbours at charge 0, in a trap that the film has anyway or that the defect made."]}], "states_in_hse06": [{"charge": "+1", "unpaired_electrons": 0, "lowest_of_the_charges_tried_at_fermi_levels": "below 5.06 eV", "formation_energy_in_r2scan_ev": -4.62, "correction_included_in_hse06_ev": 0.18, "bonds_of_the_added_Li": "O at 1.88, O at 1.88, O at 1.90 Å", "unpaired_electrons_tried_in_either_method": [0], "starts": {"HSE06": 1, "r²SCAN": 7}, "largest_force_ev_per_angstrom": 0.036, "relaxed_positions_of_atoms_that_moved_over_0.15_angstrom": {"La19": [10.71, 8.64, 11.68], "O26": [2.09, 5.12, 2.7], "O28": [1.17, 8.4, 1.89], "O80": [0.55, 6.77, 11.73], "Li111": [2.25, 7.3, 0.82]}}, {"charge": "0", "unpaired_electrons": 1, "carriers": "some trapped elsewhere in the film", "lowest_of_the_charges_tried_at_fermi_levels": "above 5.06 eV", "formation_energy_in_r2scan_ev": -0.53, "bonds_of_the_added_Li": "O at 1.91, O at 1.92, O at 2.00, O at 2.30 Å", "atoms_with_most_spin": [{"atom": "La16", "spin": 0.25, "from_the_added_atom_angstrom": 5.6, "bonds": "O at 2.35, O at 2.36, O at 2.39, O at 2.41, O at 2.63, O at 2.72 Å"}, {"atom": "La17", "spin": 0.15, "from_the_added_atom_angstrom": 7.0, "bonds": "O at 2.27, O at 2.36, O at 2.43, O at 2.49, O at 2.50, O at 2.87 Å"}], "unpaired_electrons_tried_in_either_method": [1], "starts": {"HSE06": 2, "r²SCAN": 15}, "largest_force_ev_per_angstrom": 0.017, "relaxed_positions_of_atoms_that_moved_over_0.15_angstrom": {"La16": [2.05, 2.93, 4.7], "O26": [2.09, 5.33, 2.41], "O28": [1.21, 8.38, 1.83], "O37": [1.59, 9.2, 4.22], "O83": [1.24, 10.66, 7.56], "Li111": [2.24, 7.06, 0.91]}}]}